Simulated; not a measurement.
{"formula": "Li6Fe5O12", "space_group": "C2", "property": "relaxed structure and formation energy", "method": {"name": "r²SCAN+U (U = 2.5 eV on Fe)", "program": "dft", "known_error": "On oxides and halides with a U in our tests, it missed measured formation enthalpies by 0.03 eV per atom and volumes by 1% on average. Its competing phases and elements may have used any of our builds. Put on one zero, their energies agreed within 0.13 meV per atom in nine of ten, but about one magnetic run in fifty ended in another state."}, "notes": ["A learned potential took the relaxation's first steps, and DFT finished it. No distortion of lower symmetry was looked for, except any that an order of spins or orbitals brings, so the crystal may be unstable against one.", "The hull is built from a list of measured and predicted phases of these elements, in the same method. Most of those were relaxed by a learned potential and then loosely by DFT, which in a few left the potential's cell as it was.", "The energies of the metals with a U, and of O₂, F₂ and Cl₂, each have a shift that is fitted to measured formation enthalpies.", "A label such as Li1 counts that element's sites, in the structure's order.", "The formation energy is relative to bcc Li, Fe's fitted energy and O₂'s fitted energy.", "In our tests on oxides, the gap in r²SCAN with a U missed measured ones by 0.5 eV on average, and was about as often too wide as too narrow.", "r²SCAN+U can choose the wrong magnetic order, or give one to a crystal that really has none."], "caution": "Some of these results are doubtful; see the notes after them.", "structure": {"cell": {"a": 5.267, "b": 8.507, "c": 9.391, "beta": 97.49}, "sites": [["Li", "2a", 0, 0, 0], ["Li", "2a", 0, 0.3316, 0], ["Li", "4c", 0.2317, 0.1672, 0.2389], ["Li", "4c", 0.2496, 0.847, 0.2438], ["Fe", "2a", 0, 0.6786, 0], ["Fe", "2b", 0, 0.1868, 0.5], ["Fe", "2b", 0, 0.8295, 0.5], ["Fe", "4c", 0.2433, 0.508, 0.2499], ["O", "4c", 0.0667, 0.0096, 0.3632], ["O", "4c", 0.0759, 0.5114, 0.8642], ["O", "4c", 0.1219, 0.8289, 0.8848], ["O", "4c", 0.1462, 0.1544, 0.8751], ["O", "4c", 0.1552, 0.3406, 0.3706], ["O", "4c", 0.1656, 0.6855, 0.3838]], "relaxed_in": "r²SCAN+U (U = 2.5 eV on Fe)", "before_relaxation": {"source": "a calculated one from the Materials Project", "space_group": "C2", "cell": {"a": 5.336, "b": 8.629, "c": 9.522, "beta": 97.64}, "sites": [["Li", "2a", 0, 0, 0], ["Li", "2a", 0, 0.3303, 0], ["Li", "4c", 0.2302, 0.1625, 0.2406], ["Li", "4c", 0.2467, 0.8427, 0.2447], ["Fe", "2a", 0, 0.6766, 0], ["Fe", "2b", 0, 0.1822, 0.5], ["Fe", "2b", 0, 0.8277, 0.5], ["Fe", "4c", 0.2416, 0.5002, 0.2472], ["O", "4c", 0.0686, 0.0047, 0.3653], ["O", "4c", 0.0845, 0.5084, 0.8638], ["O", "4c", 0.1303, 0.8322, 0.8815], ["O", "4c", 0.154, 0.1551, 0.8779], ["O", "4c", 0.1546, 0.3328, 0.3734], ["O", "4c", 0.1661, 0.6805, 0.3827]]}}, "values": {"formation_energy_eV_per_atom": -1.797, "energy_above_hull_meV_per_atom": 43, "band_gap_eV": 0.53, "gap_is_direct": false, "least_direct_gap_eV": 0.62, "density_g_per_cm3": 4.08, "volume_Å3_per_atom": 9.07, "magnetic_order": "ferrimagnetic", "kind_of_order_is_decided_in_this_method": true, "net_moment_μB_per_formula_unit": 12.0, "dimensions_of_bonding": 3, "is_polar": true, "nearest_neighbours_Å": {"Fe–O": 1.84, "Li–O": 1.97}, "neighbours": {"Li1": "6 O (2 at 1.97, 2 at 1.98 and 2 at 2.43 Å) [LiO₆ octahedron, uneven bonds, angles 83 to 97°]", "Li2 and Li4": "6 O at 1.99 to 2.31 Å [LiO₆ octahedron, uneven bonds, angles 80 to 102°]", "Li3": "6 O (5 at 1.99 to 2.14 and 1 at 2.51 Å) [LiO₆ octahedron, uneven bonds, angles 79 to 103°]", "Fe1 and Fe4": "6 O at 1.84 to 2.16 Å [FeO₆ octahedron, uneven bonds, angles 79 to 96°]", "Fe2 and Fe3": "6 O at 1.92 to 2.06 Å [FeO₆ octahedron, angles 79 to 101°]", "O1": "3 Fe (1 at 1.89, 1 at 2.04 and 1 at 2.06 Å) and 2 Li at 2.04 and 2.09 Å", "O2": "2 Fe at 1.87 and 1.99 Å and 4 Li (3 at 1.99 to 2.06 and 1 at 2.43 Å)", "O3": "2 Fe at 1.84 and 2.16 Å and 4 Li at 1.97 to 2.17 Å", "O4": "2 Fe at 1.86 and 2.08 Å and 4 Li at 1.98 to 2.14 Å", "O5": "3 Fe (1 at 1.91, 1 at 2.03 and 1 at 2.05 Å) and 2 Li at 2.00 and 2.31 Å", "O6": "3 Fe (1 at 1.92, 1 at 1.95 and 1 at 2.04 Å) and 2 Li at 1.99 and 2.51 Å"}, "shortest_distances_of_other_pairs_Å": {"Li–Li": 2.73, "Li–Fe": 2.73, "Fe–Fe": 2.9}, "lowest_mixture_of_other_formulas": [{"formula": "LiFeO2", "space_group": "I4_1/amd", "share_of_atoms": 0.696, "formation_energy_eV_per_atom": -1.949, "structure_is_from": "the Materials Project"}, {"formula": "Li2FeO3", "space_group": "P-1", "share_of_atoms": 0.261, "formation_energy_eV_per_atom": -1.86, "structure_is_from": "the Materials Project"}, {"formula": "O2", "share_of_atoms": 0.043}], "energy_above_that_mixture_meV_per_atom": 43}, "notes_on_the_results": {"notes": ["Through their 6 O, Li1 and Li2 each share edges with 7 Li and 5 Fe, and corners with 4 Li (Li–O–Li 161 to 175°) and 2 Fe. Through their 6 O, Li3 and Li4 each share edges with 5 Li and 6 Fe, and corners with 2 Li (Li–O–Li 161 to 175°) and 3 Fe. Through its 6 O, Fe1 shares edges with 10 Li and 2 Fe, and corners with 4 Li and 2 Fe (Fe–O–Fe 179°). Through their 6 O, Fe2 and Fe3 each share edges with 4 Li and 5 Fe, and corners with 4 Li and 2 Fe (Fe–O–Fe 164 to 169°). Through its 6 O, Fe4 shares edges with 8 Li and 3 Fe, and corners with 2 Li and 3 Fe (Fe–O–Fe 164 to 179°).", "No other structure of this formula was found to lie lower.", "Occupations of the d shells' natural orbitals, out of 1 for each spin, with U = 2.5 eV on Fe: Fe1, majority 1.00 × 3, 0.99, 0.78 and minority 0.33, 0.29, 0.16, 0.14, 0.13; Fe2, majority 1.00 × 3, 0.97 × 2 and minority 0.30, 0.24, 0.11 × 2, 0.10; Fe3, majority 1.00 × 3, 0.99, 0.98 and minority 0.27, 0.26, 0.12, 0.10, 0.09; Fe4, majority 1.00 × 3, 0.97, 0.74 and minority 0.38, 0.30, 0.15, 0.14, 0.13.", "The electrons with a U may settle in several states, and this is the lowest that a search found in this cell.", "The band gap is indirect, from a point near k = (0.24, 0.42, 0.11) to a point near k = (0, 0.82, 0.5). Both edges of the gap belong to the majority spin. The least direct gap within one spin lies at the zone-boundary point k = (0, 1, 0.5). Here k is in the reciprocal axes of the conventional cell."]}, "run_times": {"relaxation_and_ground_state": ["The learned potential PET-OMat, first guess at the structure, which DFT may not use (23 atoms): 11 s on 4 vCPUs (AMD EPYC).", "r²SCAN+U single point, 6 runs (23 atoms): from 30 s (32 k-points, spin-polarised, light settings) to 77 s (42 k-points, spin-polarised) on 4 vCPUs (Intel Xeon), summing to 5.2 min.", "r²SCAN+U single point, 25 runs (spin-polarised): from 8 s (23 atoms, 60 k-points, light settings) to 51 s (23 atoms, 196 k-points) on 16 vCPUs, summing to 9.7 min.", "r²SCAN+U search for the lowest filling of the orbitals, 2 runs (23 atoms, 12 k-points, spin-polarised, light settings): 35 s to 2.0 min each on 4 vCPUs (Intel Xeon).", "r²SCAN+U relaxation, 6 runs (spin-polarised): from 52 s (23 atoms, 108 k-points, 9 steps) to 2.6 min (46 atoms, 54 k-points, 9 steps) on 16 vCPUs (Intel Xeon), summing to 10 min.", "r²SCAN+U single point with band energies, 3 runs (23 atoms, 196 k-points, spin-polarised): from 28 s (bands at 17 k-points) to 56 s (bands at 76 k-points) on 16 vCPUs (Intel Xeon), summing to 2.3 min.", "Together these used 6.4 vCPU-hours."]}}